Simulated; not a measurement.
{"formula": "Sr2SnO4", "space_group": "Cmce", "property": "point defect", "of": {"defect": "N on O's site", "site": ["O", "8e", 0.25, 0.4834, 0.25]}, "method": {"name": "r²SCAN supercell at one k-point, searched from several starting structures in PBEsol, corrected for its size, and set against HSE06's band edges", "program": "VASP 6.6.1, with our DFT code for the band edges and the permittivity, and pydefect 0.10.1 for the correction", "known_error": "Twenty-four acceptors' levels were 0.26 eV from measured ones on average, and mostly too deep; formation energies were 0.5 eV off for Schottky and Frenkel pairs, nearly all in halides, and a like calculation of neutral oxygen vacancies was 0.8 eV off."}, "notes": ["Each charge's spin was chosen in PBEsol, at a k-point that splits degenerate levels, so a higher one may be the true one. Only the nearest neighbours are listed, so longer bonds may be left out.", "The remaining notes are on the crystal's structure and ground state.", "The gap in r²SCAN is typically 20 to 30% too narrow, by our tests."], "caution": "Some of these results are doubtful; see the notes after them.", "values": {"stable_charges": null, "transition_levels": null, "formation_energy_with_fermi_level_at_valence_band_top_eV": null, "formation_energy_with_fermi_level_in_mid_gap_eV": null}, "structure": {"cell": {"a": 5.719, "b": 12.534, "c": 5.806}, "sites": [["Sr", "8f", 0, 0.1469, 0.4873], ["Sn", "4a", 0, 0, 0], ["O", "8e", 0.25, 0.4834, 0.25], ["O", "8f", 0, 0.1628, 0.0466]], "relaxed_in": "r²SCAN", "starting_structure": "a calculated one from the Materials Project"}, "ground_state": {"method": "r²SCAN", "program": "our DFT code", "energy_above_hull_meV_per_atom": 0, "magnetic_order": "none"}, "notes_on_the_results": {"notes": ["Charges from +3 to −1 were calculated, in a supercell of 84 atoms whose images lie 11.6 Å apart. There, at one mean-value k-point, away from Γ, VASP relaxed 18 defect structures with PBEsol, and then, with r²SCAN, the best at each charge that the defect held. A relaxation stops, often at its first step in the second functional, once it is predicted to gain under 4 meV more in the first or 8 meV in the second, and that gain is counted. One that runs out of steps may have up to 50 meV left. The size correction (after Kumagai and Oba) uses a static permittivity of 11 to 28 by axis. Of two sites it is on the one that is lowest at a charge of −1, by 0.33 eV in PBEsol. Its other charges were started only there, and on another site its levels may differ.", "The band edges are HSE06's, by our DFT code, 4.6 eV apart. Aligned by the mean electrostatic potential, HSE06's valence-band top lies 0.77 eV below r²SCAN's, and its conduction-band bottom 0.15 eV above r²SCAN's, whose gap is 3.68 eV with the supercell's settings. These values leave out spin–orbit coupling, which hardly changes the ground state's gap. Unless it is said below, a deep level stays put while those edges move, so its depth changes by that edge's shift.", "The defect's levels aren't settled, since at a charge of +3 a run didn't finish or didn't settle.", "The study goes on without counting those runs of the defect, so none of the numbers below is settled. As the Fermi level rises through the gap, the defect's charge goes from +3 to +2, then 0, then −1. (+3/+2) lies 0.95 eV above the valence-band top and 3.66 eV below the conduction-band bottom. (+2/0) lies 1.52 eV above the valence-band top and 3.09 eV below the conduction-band bottom. It takes more than one electron at once (negative U), and there the charge +1 lies 0.11 eV higher. (0/−1) lies 2.30 eV above the valence-band top and 2.31 eV below the conduction-band bottom. A missing state could only deepen the acceptor level.", "At a charge of −1, it has 2 Sn at 2.01 Å and 4 Sr at 2.63 to 2.82 Å, where O had 2 Sn at 2.05 Å and 4 Sr at 2.65 to 2.85 Å. At a charge of 0, with one unpaired electron and 71% of the atoms' spin on one N, it has 2 Sn at 2.07 Å and 4 Sr at 2.73 to 2.86 Å, where O had 2 Sn at 2.05 Å and 4 Sr at 2.65 to 2.85 Å. At a charge of +2, with one unpaired electron and 86% of the atoms' spin on one N and one O, it has 1 O at 1.36 Å, 1 Sn at 2.10 Å and 2 Sr at 2.68 to 2.71 Å, where O had 2 Sn at 2.05 Å and 4 Sr at 2.65 to 2.85 Å (of which 2 Sr are now 3.37 to 3.47 Å away and 1 Sn is now 2.41 Å away), and lies 1.0 Å off the site, and one O atom has moved 1.2 Å off its site. At a charge of +3, with two unpaired electrons and 81% of the atoms' spin on one N and one O, it has 1 O at 1.28 Å and 2 Sr at 2.69 Å, where O had 2 Sn at 2.05 Å and 4 Sr at 2.65 to 2.85 Å (of which 2 Sr are now 3.50 to 3.57 Å away and 2 Sn are now 2.26 to 2.54 Å away), and lies 0.7 Å off the site, and one O atom has moved 1.6 Å off its site.", "Formation energy, not settled: 2.83 eV with the Fermi level in mid-gap (−1.15 eV at the valence-band top and 0.53 eV at the conduction-band bottom), under the conditions of growth that favour the defect most, with chemical potentials, counted from the elements at 0 K, of −1.03 eV for N and −3.29 eV for O, in equilibrium with N₂ gas at 1000 K and 1 bar, elemental Sn and solid SrO from the Materials Project. Where the energy is below zero, the defect would form until it had moved the Fermi level.", "At a charge of 0 the defect can capture an electron from the conduction-band bottom, which frees 2.31 eV. Its luminescence isn't settled, since its levels aren't, so these numbers are only for information. The atoms then move, by 2.6 amu^½ Å in mass-weighted distance, and give 1.16 eV to phonons, so the emission peaks at 1.14 eV. Of that relaxation, 0.38 eV is the correction for the cell's size, mostly for the ions' polarisation beyond it. The motion and its forces are only those within the cell. By the forces that set off that motion, the phonons' mean energy is 50 meV, and so the Huang–Rhys factor is 23. That makes the band 0.57 eV wide at half its height in the cold, and 0.66 eV at 300 K. The two states' parabolas cross 0.28 eV up, which is the classical barrier to capture without light. Any error in HSE06's gap passes into these energies.", "At a charge of +3 at least one starting structure didn't settle, or rearranged the whole cell, and is left out.", "Another form of this crystal is 1 meV per atom lower, so this one may be unstable to a distortion that this supercell can't hold."]}, "run_times": {"this_property": ["Our DFT code, r²SCAN single point (14 atoms, 48 k-points): 7 s on 4 vCPUs (AMD EPYC).", "Our DFT code, HSE06 single point with band energies (14 atoms, 36 k-points, bands at 1 k-point): 25 s on 16 vCPUs (AMD EPYC).", "Our DFT code, r²SCAN single point with band energies (14 atoms, 90 k-points, bands at 4 k-points): 12 s on 4 vCPUs (AMD EPYC).", "Our DFT code, r²SCAN DFPT Γ-point phonons, permittivity and Born charges with their ground state (14 atoms, 48 k-points, further k-points of its own for the field's response): 28 s on 16 vCPUs (AMD EPYC).", "pydefect, finite-size charge corrections, 20 runs: 2 to 4 s each on 4 vCPUs (AMD EPYC), summing to 52 s.", "Its runs, timed or not, include those on the perfect crystal, and any on an element, but not those behind its hull of competing phases."]}}